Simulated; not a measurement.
{"formula": "La2YGaC", "space_group": "P4/mmm", "property": "relaxed structure and formation energy", "method": {"name": "r²SCAN", "program": "dft", "known_error": "On alloys and other crystals with few anions or none in our tests, it missed measured formation enthalpies by 0.05 eV per atom and volumes by 1.5% on average. Its competing phases and elements may have used any of our builds. Put on one zero, their energies agreed within 0.13 meV per atom in nine of ten, but about one magnetic run in fifty ended in another state."}, "notes": ["A learned potential took the relaxation's first steps, and DFT finished it. No distortion of lower symmetry was looked for, except any that an order of spins or orbitals brings, so the crystal may be unstable against one.", "The hull is built from a list of measured and predicted phases of these elements, in the same method. Most of those were relaxed by a learned potential and then loosely by DFT, which in a few left the potential's cell as it was.", "In our tests the cohesive energies of 22 transition metals missed by 0.4 eV per atom on average, and a compound carries its elements' errors in proportion.", "The states at the Fermi level are averaged over about 0.1 eV.", "Our list of phases has no other structure of this formula, so none was compared."], "structure": {"cell": {"a": 5.19, "c": 4.897}, "sites": [["La", "2e", 0, 0.5, 0.5], ["Y", "1a", 0, 0, 0], ["Ga", "1c", 0.5, 0.5, 0], ["C", "1b", 0, 0, 0.5]], "relaxed_in": "r²SCAN", "before_relaxation": {"source": "a calculated one from the Alexandria database", "space_group": "P4/mmm", "cell": {"a": 5.176, "c": 4.911}, "sites": [["La", "2e", 0, 0.5, 0.5], ["Y", "1a", 0, 0, 0], ["Ga", "1c", 0.5, 0.5, 0], ["C", "1b", 0, 0, 0.5]]}}, "values": {"formation_energy_eV_per_atom": -0.401, "energy_above_hull_meV_per_atom": 85, "cohesive_energy_eV_per_atom": 4.89, "band_gap_eV": 0.0, "states_at_fermi_level_per_eV_per_atom": 0.42, "unenhanced_sommerfeld_coefficient_mJ_per_K2_per_mol_of_atoms": 1.0, "density_g_per_cm3": 5.64, "volume_Å3_per_atom": 26.38, "magnetic_order": "none", "dimensions_of_bonding": 3, "is_polar": false, "nearest_neighbours_Å": {"Y–C": 2.45, "La–C": 2.6, "La–Ga": 3.57}, "neighbours": {"La": "2 C at 2.60 Å (180° apart), 4 Y at 3.57 Å, 4 Ga at 3.57 Å and 4 La at 3.67 Å", "Y": "2 C at 2.45 Å (180° apart), 8 La at 3.57 Å and 4 Ga at 3.67 Å", "Ga": "8 La at 3.57 Å and 4 Y at 3.67 Å [cuboctahedron]", "C": "2 Y at 2.45 Å and 4 La at 2.60 Å [CY₂La₄ octahedron]"}, "lowest_mixture_of_other_formulas": [{"formula": "La5Ga3", "space_group": "P4/ncc", "share_of_atoms": 0.41, "formation_energy_eV_per_atom": -0.557, "structure_is_from": "the Materials Project"}, {"formula": "Y3GaC", "space_group": "Imma", "share_of_atoms": 0.231, "formation_energy_eV_per_atom": -0.612, "structure_is_by_analogy": true}, {"formula": "La2C", "space_group": "R-3m", "share_of_atoms": 0.215, "formation_energy_eV_per_atom": -0.223, "structure_is_by_analogy": true}, {"formula": "Y3C4", "space_group": "P4/mnc", "share_of_atoms": 0.144, "formation_energy_eV_per_atom": -0.475, "structure_is_from": "the Materials Project"}], "energy_above_that_mixture_meV_per_atom": 85}, "notes_on_the_results": {"notes": ["The formation energy is relative to double hcp La, hcp Y (ferromagnetic in r²SCAN, unlike the real metal; the moments lower that metal by about 40 meV per Y atom), α-Ga and graphite.", "No lower state came from starting with parallel spins."]}, "run_times": {"relaxation_and_ground_state": ["The learned potential PET-MAD, first guess at the structure, which DFT may not use (5 atoms): 14 s on 4 vCPUs (Intel Xeon).", "r²SCAN single point, 5 runs (5 atoms): from 8 s (250 k-points, light settings) to 13 s (640 k-points) on 4 vCPUs (Intel Xeon), summing to 52 s.", "r²SCAN relaxation (5 atoms, 288 k-points, 5 steps): 20 s on 4 vCPUs (Intel Xeon).", "r²SCAN single point with band energies (5 atoms, 320 k-points, bands at 168 k-points): 14 s on 4 vCPUs (Intel Xeon).", "Together these used 6.7 vCPU-minutes."]}}